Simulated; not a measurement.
{"material": "amorphous Ta₅₆La₂₅Hf₁₉ oxide", "family": "amorphous high-κ oxides", "design": {"base": "Ta", "second": "La", "second_percent": 25, "third": "Hf", "third_percent": 19, "fourth": null, "fourth_percent": 0, "nitrogen": 0}, "nominal_atomic_percent": {"Hf": 6.02, "La": 7.92, "O": 68.3, "Ta": 17.75}, "method": "One cell of this glass, which learned potentials quenched from the melt and DFT then relaxed. One cell's values scatter about the glass's. Springs kept the hot anions from pairing. So fast a quench leaves more disorder than a real glass has, and the composition may really crystallise or unmix. VASP then calculated the cells in r²SCAN+rVV10 at one k-point, without spin. A cell counts as relaxed if no force is over 0.15 eV/Å. A learned potential proposes how the ions follow a strain or a field, and directions in which it slides are pinned. That can leave one cell's modulus a fifth too high. The moduli are Voigt's averages, an upper bound. Neighbours are counted within 1.32 times the cation's usual distance to its three nearest anions, and their means are over the cations. The mean bond length averages each kind of bond's median. The formation energy is from the elements' crystals and molecules, whose runs had their own cutoff and k-meshes, with no correction. The electrons' responses are plain r²SCAN's. The spectrum is of independent electrons on a finer mesh, with the empty bands raised by HSE06's shift. Tauc's line is fitted where α is 30,000 to 200,000 per cm, and no gap is given where it ends well below the cells' lowest transitions. The index is at 633 nm, from ε∞ in a finite field, with that spectrum's dispersion.", "check_against_measurements": {"summary": "Against measurements on dense films and bulk glasses of oxides and oxynitrides, this method's mean error, and its root-mean-square error in a change, were: density 1% low and 5% (45 cases); Young's modulus 18% low and 21% (29 cases); index 1% high and 3% (34 cases); dielectric constant κ 3% low and 37% (76 cases); Tauc gap 13% low and 23% (31 cases, and 1 with no value). Over amorphous materials of all sorts, they were 1% high and 2% for 50 bond lengths, and 1% high and 13% for 53 coordination numbers. No formation energy or thermal conductivity was compared.", "properties": {"density": {"bar": "met", "least_change_taken_as_resolved": "12%"}, "Young's modulus": {"bar": "missed, with an error in a change of 21% (23% among films), against a bar of 11% and 64% for predicting no change", "least_change_taken_as_resolved": "26%"}, "refractive index": {"bar": "missed, with an error in a change of 4.1% among films, against a bar of 3.5% and 19% for predicting no change", "least_change_taken_as_resolved": "7%"}, "dielectric constant κ": {"bar": "missed, with an error in a change of 37% (45% among films), against a bar of 15% and 90% for predicting no change", "least_change_taken_as_resolved": "57%"}, "Tauc gap": {"bar": "missed, with an error in a change of 23%, against a bar of 9% and 39% for predicting no change", "least_change_taken_as_resolved": "26%"}, "mean bond length": {"bar": "missed, with an error in a change of 2.7% among films, against a bar of 2% and 22% for predicting no change", "least_change_taken_as_resolved": "4%"}, "mean coordination number": {"bar": "missed, with an error in a change of 13% (15% among films), against a bar of 10% and 69% for predicting no change", "least_change_taken_as_resolved": "17%"}}}, "atoms_in_the_cell": {"Hf": 6, "La": 8, "O": 69, "Ta": 18}, "density_g_per_cm3": 7.815, "youngs_modulus_gpa": 90.085, "mean_coordination": 6.25, "mean_bond_length_angstrom": 2.156, "formation_energy_ev_per_atom": -3.379, "bulk_modulus_gpa": 83.905, "shear_modulus_gpa": 34.096, "failures": [], "structure_from_the_learned_potential": {"cubic_cell_side_angstrom": 11.197, "positions_angstrom": {"Hf": [[4.664, 0.32, 2.624], [9.056, 9.857, 3.372], [0.444, 9.335, 5.26], [5.703, 3.074, 7.968], [4.055, 5.581, 1.7], [0.716, 9.25, 0.213]], "La": [[3.582, 2.791, 10.853], [6.621, 8.245, 1.02], [6.489, 8.746, 8.404], [3.861, 0.143, 6.204], [1.635, 3.707, 7.728], [8.904, 6.475, 4.785], [1.079, 0.825, 3.308], [10.077, 6.149, 9.375]], "O": [[10.102, 8.344, 4.116], [1.918, 10.8, 10.682], [6.23, 6.976, 9.984], [2.995, 9.809, 7.996], [4.78, 3.415, 5.823], [6.809, 2.398, 0.564], [10.402, 1.753, 0.235], [1.376, 6.102, 8.534], [2.622, 1.35, 8.233], [8.288, 10.605, 7.63], [4.004, 7.319, 8.634], [5.477, 1.581, 9.436], [2.989, 6.526, 3.146], [1.888, 2.049, 1.22], [3.369, 1.533, 3.93], [1.746, 7.981, 1.406], [6.497, 7.191, 5.515], [5.131, 5.098, 3.808], [0.9, 5.583, 5.598], [1.344, 3.267, 10.118], [10.549, 10.82, 4.401], [5.677, 2.161, 3.199], [10.828, 7.458, 0.19], [0.11, 3.104, 2.714], [8.064, 3.741, 2.175], [10.527, 8.836, 6.917], [3.881, 3.91, 8.616], [7.825, 1.693, 4.416], [1.985, 5.057, 1.265], [4.31, 7.631, 1.314], [8.83, 8.303, 9.024], [2.85, 10.403, 2.496], [9.134, 1.898, 6.626], [0.089, 11.115, 8.133], [4.124, 3.599, 1.934], [0.87, 2.642, 5.449], [9.06, 5.891, 7.091], [6.209, 1.348, 6.841], [11.123, 10.453, 1.591], [1.652, 8.278, 4.006], [5.989, 4.148, 10.076], [5.595, 9.51, 6.471], [1.055, 8.719, 9.333], [3.843, 5.412, 10.864], [6.035, 9.931, 10.43], [10.303, 10.133, 10.314], [7.63, 3.494, 8.084], [4.183, 8.295, 4.482], [2.492, 4.265, 4.142], [11.065, 5.86, 3.126], [3.742, 6.024, 6.044], [7.345, 4.584, 5.558], [10.832, 4.884, 0.441], [5.202, 9.462, 2.608], [8.09, 0.437, 10.574], [8.457, 5.214, 10.741], [6.61, 0.27, 1.774], [8.637, 9.611, 1.344], [6.164, 5.691, 1.293], [1.852, 7.955, 6.399], [4.448, 0.769, 0.605], [9.838, 4.223, 5.076], [10.508, 3.974, 8.099], [5.753, 5.287, 7.624], [5.351, 10.966, 4.492], [1.835, 10.759, 5.356], [9.057, 0.782, 2.343], [7.426, 8.353, 3.413], [7.813, 10.262, 4.97]], "Ta": [[0.47, 3.078, 0.592], [7.49, 1.962, 2.554], [7.808, 0.764, 6.061], [5.981, 9.099, 4.6], [6.16, 0.585, 10.909], [9.499, 0.009, 0.535], [2.211, 7.719, 8.221], [2.362, 6.591, 4.965], [4.962, 5.736, 9.402], [5.707, 5.457, 5.651], [3.316, 8.553, 2.701], [7.183, 4.352, 0.469], [9.802, 9.779, 8.342], [4.153, 3.319, 3.926], [0.403, 4.022, 4.343], [9.043, 3.945, 6.936], [1.814, 10.99, 8.846], [0.561, 6.243, 1.45]]}}, "structure_relaxed_by_dft": {"cubic_cell_side_angstrom": 11.161, "positions_angstrom": {"Hf": [[4.641, 0.334, 2.619], [9.03, 9.817, 3.324], [0.431, 9.295, 5.236], [5.681, 3.053, 7.95], [4.052, 5.572, 1.685], [0.736, 9.236, 0.209]], "La": [[3.555, 2.778, 10.816], [6.601, 8.199, 0.997], [6.446, 8.704, 8.378], [3.852, 0.138, 6.175], [1.624, 3.701, 7.697], [8.915, 6.489, 4.842], [1.048, 0.842, 3.316], [10.071, 6.137, 9.339]], "O": [[10.093, 8.311, 4.062], [1.921, 10.788, 10.64], [6.221, 6.934, 9.96], [3.001, 9.766, 7.952], [4.762, 3.417, 5.806], [6.802, 2.376, 0.556], [10.356, 1.758, 0.216], [1.391, 6.088, 8.529], [2.618, 1.353, 8.185], [8.238, 10.565, 7.599], [4.016, 7.308, 8.61], [5.441, 1.564, 9.403], [2.991, 6.515, 3.122], [1.873, 2.041, 1.221], [3.344, 1.539, 3.927], [1.764, 7.963, 1.391], [6.493, 7.183, 5.512], [5.122, 5.093, 3.799], [0.881, 5.538, 5.643], [1.328, 3.274, 10.082], [10.489, 10.786, 4.392], [5.655, 2.174, 3.194], [10.805, 7.455, 0.2], [0.095, 3.107, 2.701], [8.06, 3.728, 2.152], [10.45, 8.78, 6.869], [3.865, 3.919, 8.576], [7.796, 1.675, 4.405], [1.977, 5.038, 1.263], [4.302, 7.61, 1.292], [8.793, 8.27, 9.003], [2.828, 10.385, 2.503], [9.102, 1.878, 6.608], [0.083, 11.069, 8.069], [4.095, 3.587, 1.931], [0.887, 2.611, 5.413], [9.03, 5.873, 7.11], [6.174, 1.342, 6.819], [11.071, 10.41, 1.589], [1.651, 8.242, 3.986], [5.955, 4.117, 10.048], [5.59, 9.494, 6.453], [1.053, 8.712, 9.287], [3.817, 5.382, 10.829], [6.0, 9.882, 10.401], [10.286, 10.106, 10.266], [7.6, 3.455, 8.089], [4.17, 8.277, 4.478], [2.477, 4.324, 4.149], [11.067, 5.844, 3.167], [3.744, 6.032, 6.038], [7.334, 4.554, 5.568], [10.784, 4.89, 0.467], [5.185, 9.439, 2.6], [8.064, 0.424, 10.49], [8.444, 5.189, 10.68], [6.591, 0.265, 1.776], [8.595, 9.574, 1.302], [6.158, 5.669, 1.299], [1.808, 7.904, 6.369], [4.428, 0.773, 0.616], [9.794, 4.199, 5.079], [10.47, 3.95, 8.092], [5.753, 5.264, 7.607], [5.359, 10.949, 4.472], [1.824, 10.711, 5.334], [9.033, 0.769, 2.323], [7.413, 8.305, 3.381], [7.797, 10.202, 4.941]], "Ta": [[0.455, 3.087, 0.599], [7.476, 1.956, 2.548], [7.771, 0.739, 6.047], [5.976, 9.065, 4.574], [6.139, 0.575, 10.877], [9.464, 0.018, 0.509], [2.223, 7.71, 8.181], [2.345, 6.534, 4.94], [4.932, 5.709, 9.364], [5.694, 5.445, 5.641], [3.313, 8.534, 2.698], [7.169, 4.33, 0.451], [9.76, 9.747, 8.312], [4.141, 3.311, 3.912], [0.392, 4.02, 4.34], [8.997, 3.909, 6.928], [1.806, 10.952, 8.801], [0.571, 6.242, 1.467]]}}, "run_times": ["melt and quench on the learned potential PET-MAD-S 1.6 (with VASP's single points, to correct its pressure), 6 runs (101 atoms): 6,299 to 11,665 s each on 4 vCPUs (AMD EPYC, Intel Xeon).", "r²SCAN+rVV10 relaxation in VASP, 6 runs (101 atoms): 749 to 8,163 s each on 16 vCPUs (AMD EPYC, Intel Xeon).", "r²SCAN response to a field in VASP, 3 runs (101 atoms): 2,760 to 6,453 s each on 16 vCPUs (AMD EPYC).", "r²SCAN+rVV10 force constants in VASP, 3 runs (101 atoms): 709 to 1,637 s each on 16 vCPUs (AMD EPYC, Intel Xeon).", "r²SCAN+rVV10 elastic constants in VASP, 5 runs (101 atoms): 1,277 to 2,533 s each on 16 vCPUs (AMD EPYC, Intel Xeon).", "HSE06 levels in VASP, 3 runs (101 atoms): 319 to 704 s each on 16 vCPUs (AMD EPYC).", "r²SCAN optical spectrum in VASP, 3 runs (101 atoms): 948 to 1,279 s each on 16 vCPUs (AMD EPYC, Intel Xeon).", "r²SCAN response to a field in VASP (again, by damped steps, as the Born charges had missed their sum rule) (101 atoms): 4,670 s on 16 vCPUs (AMD EPYC)."]}